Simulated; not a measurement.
{"formula": "Ca2Ge", "space_group": "Pnma", "property": "vacancy", "of": {"defect": "Ca vacancy", "site": ["Ca", "4c", 0.1531, 0.25, 0.5757], "charge": 0}, "method": {"name": "r²SCAN supercell, relaxed in a fixed cell", "program": "dft", "known_error": "In 25 pure metals the vacancy's energy was 0.3 eV from the measured one on average and up to 1.1 eV off, and five vacancies other than O's in compounds with a gap were 0.2 to 1.1 eV too low; no alloy or metallic compound was checked, and of magnetic compounds only two oxides, whose O vacancies were 0.3 and 0.9 eV too high."}, "notes": ["It is in a supercell of 72 atoms that repeats every 11.8 Å.", "In the compound the chemical potential of Ca is at most its element's, and wherever it is lower, the vacancy costs less by as much.", "This functional tends to spread holes that may really be localised, with a distortion and a deep level, and no starting structure was made to localise a single one.", "Only the neutral defect was calculated, though in a crystal with a gap a charged one may cost less.", "An element's sites are numbered in the order in which the structure lists them."], "caution": "Some of these results are doubtful; see the notes after them.", "values": {"formation_energy_with_its_atom_put_in_its_element_eV": 2.31, "the_same_with_no_atom_moved_eV": 2.95, "element_as": "fcc Ca (space group Fm-3m)", "change_of_net_moment_muB": 0.0}, "structure": {"cell": {"a": 7.654, "b": 4.832, "c": 9.015}, "sites": [["Ca", "4c", 0.0188, 0.25, 0.1768], ["Ca", "4c", 0.1531, 0.25, 0.5757], ["Ge", "4c", 0.2536, 0.25, 0.8966]], "relaxed_in": "r²SCAN", "starting_structure": "a calculated one from the Materials Project"}, "ground_state": {"method": "r²SCAN", "program": "dft", "energy_above_hull_meV_per_atom": 0, "magnetic_order": "none"}, "notes_on_the_results": {"notes": ["Of the sites that DFT relaxed, the cheapest is Ca2.", "Relaxing moves the nearest atoms: 4 Ge by 0.07 to 0.20 Å outwards; 2 Ca by 0.29 Å inwards.", "The crystal's gap in r²SCAN is 0.60 eV, and the vacancy leaves 2.0 holes in the valence band or near it. Electrons or holes crowd the band of so small a cell, and an estimate of that, 0.28 eV, has been taken off the energy. Even so, the vacancy's energy can lie 0.5 eV from a lone one's.", "A learned potential (PET-OMat) gave DFT its first guesses, and found no other low minimum by pushing the atoms around this vacancy. From the undistorted crystal, DFT reached the same energy. Also relaxed: Ca1, 0.02 eV higher (its largest move is Ca's 0.60 Å).", "The remaining notes are on the crystal's structure and ground state.", "At its size, the gap in r²SCAN is typically 20 to 40% too narrow, by our tests, and can be under half the real one."]}, "run_times": {"this_property": ["The learned potential PET-OMat, relaxations of a supercell with a vacancy (71 atoms, 2 defect positions): 50 s on 16 vCPUs (AMD EPYC).", "r²SCAN relaxation in a fixed cell, 5 runs (8 k-points): from 57 s (71 atoms, 4 steps) to 75 s (71 atoms, 5 steps) on 16 vCPUs (AMD EPYC), summing to 5.5 min.", "r²SCAN single point, 12 runs (71 atoms): from 36 s (8 k-points) to 2.9 min (8 k-points, spin-polarised) on 16 vCPUs (AMD EPYC), summing to 22 min.", "r²SCAN single point, 2 runs (12 atoms): 10 s (48 k-points) and 23 s (216 k-points) on 4 vCPUs (AMD EPYC).", "Together these used 7.6 vCPU-hours.", "Its runs, timed or not, include those on the perfect crystal, but not any shared ones behind its element's energy."]}}